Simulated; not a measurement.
{"formula": "Na2O2", "space_group": "P-62m", "property": "an error bar on a formation energy", "method": {"name": "BEEF-vdW's ensemble, starting from the crystal as relaxed in r²SCAN", "program": "VASP 6.6.1", "settings": {"compare": "elements"}, "run_in": "BEEF-vdW", "as_run": ["Energies in BEEF-vdW, by VASP. Each spread is one standard deviation over its ensemble of functionals, with the structures and densities held.", "The crystal was relaxed again in BEEF-vdW, and its volume grew by 7.0%."], "by_quantity": ["formation energy: BEEF-vdW, with its ensemble's spread"], "in_general": "The crystal, its elements and competing phases are relaxed in BEEF-vdW, which has an ensemble of variants (Wellendorff et al., 2012). All variants are GGAs with the same dispersion, so their spread misses shared errors. Of our 124 nonmagnetic compounds, 65% had a measured enthalpy within one spread. BEEF-vdW's formation enthalpies averaged 0.18 eV per atom too shallow for insulators, 0.12 for carbides, nitrides and borides, and about right for intermetallics. VASP gives the energies, their parts, forces and stresses, and ASE makes the ensemble's members from the parts. Our own scripts step the structures to their minima, take differences between phases, and work out the members' spread and shares."}, "notes": ["Energies in BEEF-vdW, by VASP. Each spread is one standard deviation over its ensemble of functionals, with the structures and densities held.", "It wasn't set against any competing phase."], "structure": {"cell": {"a": 6.156, "c": 4.435}, "sites": [["Na", "3f", 0.2999, 0, 0], ["Na", "3g", 0.6343, 0, 0.5], ["O", "2e", 0, 0, 0.3289], ["O", "4h", "1/3", "2/3", 0.1732]], "relaxed_in": "r²SCAN", "starting_structure": "a measured one from the Crystallography Open Database"}, "values": {"formation_energy_in_BEEF-vdW_in_eV_per_atom": -1.123, "spread_of_the_formation_energy_over_BEEF-vdW's_ensemble_in_eV_per_atom": 0.222}, "notes_on_the_results": {"notes": ["The crystal was relaxed again in BEEF-vdW, and its volume grew by 7.0%.", "Formation energy: −1.123 eV per atom, with a spread of 0.222, from bcc Na (space group Im-3m) and O₂ molecules."], "on_the_method": {"uncertainty_of_the_calculation": {"formation energy": "0.22 eV per atom"}}}, "run_times": {"this_calculation": ["VASP, BEEF-vdW single point, 2 runs (12 atoms): 24 s (36 k-points, light settings) and 36 s (175 k-points) on 16 vCPUs (AMD EPYC).", "The learned potential PET-OMat, finite-difference Hessian to precondition DFT's relaxation (12 atoms): 8 s on 4 vCPUs (Intel Xeon).", "VASP, BEEF-vdW relaxation (12 atoms, 36 k-points, 4 steps): 92 s on 16 vCPUs (AMD EPYC).", "VASP, BEEF-vdW single point with its error ensemble, 3 runs: from 9 s (1 atom, 15×15×15 k-mesh) to 4.4 min (2 atoms, 1 k-point, spin-polarised) on 16 vCPUs, summing to 5.2 min.", "Together these used 2.1 vCPU-hours."]}}